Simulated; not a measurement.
{"formula": "La2Pd5Zn12", "space_group": "R-3m", "property": "optical response and colour of a metal", "method": {"name": "r²SCAN", "program": "dft", "known_error": "In our tests on 21 metals, its reflectance near 633 nm missed the measured one by 4 percentage points in the median, but by 19 to 28 in copper, TiN and AuAl₂, and in an earlier test by 38 in VN."}, "notes": ["The spectrum is that of independent particles, without local fields or spin–orbit coupling. The free electrons' damping isn't calculated, but taken as 0.1 eV. The transitions between bands are smeared by 0.1 eV, and their lifetimes, which would smooth peaks and dips, are left out.", "A reflectance is a flat surface's at normal incidence, and the colour is that of its mirror reflection in daylight. They and ε are means over polarisations. The film is free-standing and has that mean ε, and the sunlight is AM1.5G. The sphere is far smaller than the wavelength, and a value for a range is a mean over photon energy.", "r²SCAN misplaces the f levels of La, so the transitions from or to them are unreliable.", "The lowest plasmon is taken as the first energy at which ε₁ rises through zero with an ε₂ under 2, or under 5 if that zero is sharp. The strongest peak of energy loss can lie far higher. Over 8 eV ε₁ often grazes zero, so the plasmon can be many eV wide, and another zero could have counted. Its energy hasn't been tested against measurement."], "values": {"unscreened_plasma_energy_of_free_electrons_eV": 3.46, "least_unscreened_plasma_energy_over_polarisations_eV": 3.18, "polarisation_of_plasmon_and_onset": "along c", "lowest_plasmon_eV": 11.97, "interband_onset_eV": null, "reflectance_percent": {"450 nm": 52, "550 nm": 60, "633 nm": 66, "650 nm": 67}, "permittivity_at_633_nm": {"ε1": -10, "ε2": 14}, "interband_ε2": {"0.5 eV": 119, "0.75 eV": 69, "1 eV": 46, "1.25 eV": 39, "1.5 eV": 23, "2 eV": 14, "3 eV": 9.0, "5 eV": 6.2}, "plasmonic_quality_−ε1/ε2_at_633_nm": 0.73, "colour_CIELAB": {"L*": 82, "a*": 1, "b*": 7, "C*": 7}, "sunlight_absorbed_by_an_opaque_piece_percent": 31, "daylight_through_a_10_nm_film_percent": 31, "width_of_hyperbolic_range_eV": 0.0, "absorption_of_a_small_sphere_in_water_um2_per_um3": {"400 to 700 nm": 22, "700 to 1350 nm": 3.6}, "mean_interband_ε2_from_800_to_2500_nm": 53}, "structure": {"cell": {"a": 9.19, "c": 13.017}, "sites": [["La", "6c", 0, 0, 0.3342], ["Pd", "6c", 0, 0, 0.1057], ["Pd", "9d", 0.5, 0, 0.5], ["Zn", "18f", 0.2829, 0, 0], ["Zn", "18h", 0.1655, 0.8345, 0.1782]], "relaxed_in": "r²SCAN", "starting_structure": "a calculated one from the Alexandria database"}, "ground_state": {"method": "r²SCAN", "program": "dft", "energy_above_hull_meV_per_atom": 60, "magnetic_order": "none"}, "notes_on_the_results": {"notes": ["The free electrons' plasma energy is 3.46 eV (3.2 across c and 4.0 along c). The plasmon is given for light polarised along c, where the crystal conducts best. With the transitions between bands, the lowest plasmon lies at 11.97 eV, where that polarisation's ε₁ rises through zero and ε₂, with the free electrons' part, is 1.2.", "For light polarised along c, the ε₂ of the transitions between bands is already over 1 at 0.3 eV, the lowest energy that is looked at, so no onset is given. A clear window, in which it stays under 1 just above the plasmon, is looked for only where the plasmon lies under 5 eV.", "At 633 nm, depending on the polarisation, it reflects 64% across c and 69% along c, a contrast of 6 points by the unrounded values.", "The absorption of a small sphere of it in water has no strong, clear peak between 0.5 and 5 eV, but rises to 86 μm² per μm³ by 5 eV. The sphere's plasmon needs ε₁ near −3.5 and a small ε₂."]}, "run_times": {"this_property": ["r²SCAN single point with independent-particle optics (19 atoms, 200 k-points, 276 bands, k·p interpolation between the k-points): 7.2 min on 4 vCPUs (Intel Xeon)."]}}